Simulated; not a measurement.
{"material": "amorphous In₆₆Si₂₂Ge₁₂ oxide", "nominal_atomic_percent": {"Ge": 4.49, "In": 24.72, "O": 62.55, "Si": 8.24}, "how_its_cells_were_made": "The learned potential PET-MAD-S 1.6 cooled 6 melts of about 97 atoms (starting temperature 3700 to 4000 K) at 82 to 88 K/ps, with its pressure corrected to DFT's, to 45% of their starting temperature, and then to 300 K in a few ps. VASP, in r²SCAN+rVV10 without spin, then relaxed each glass's atoms and volume at 0 K. Springs kept the hot anions from pairing. So fast a quench leaves more disorder than a real glass has, and the composition may really crystallise or unmix.", "cell": "Number 6 of 6. One cell's values scatter about the glass's.", "atoms_in_the_cell": {"Ge": 4, "In": 24, "O": 60, "Si": 8}, "structure": {"method": "A learned potential's quench, last relaxed in r²SCAN+rVV10 by our DFT code.", "cubic_cell_side_angstrom": 10.806, "positions_angstrom": {"Ge": [[3.38, 0.34, 5.89], [7.32, 7.32, 2.68], [5.87, 2.14, 8.26], [3.1, 6.6, 4.91]], "In": [[5.46, 4.08, 5.21], [4.9, 9.35, 3.65], [3.04, 4.06, 2.69], [8.58, 1.94, 0.23], [10.27, 9.13, 1.77], [7.93, 4.68, 9.13], [2.76, 7.16, 1.5], [1.29, 9.03, 4.37], [1.37, 5.96, 7.41], [8.6, 0.54, 3.55], [6.76, 9.39, 8.91], [1.51, 8.95, 7.69], [8.8, 8.74, 6.25], [6.83, 0.26, 6.09], [5.08, 1.43, 0.56], [5.08, 7.16, 7.36], [0.0, 5.52, 0.2], [6.08, 4.41, 1.6], [0.17, 3.3, 8.78], [2.7, 0.92, 8.89], [10.3, 6.36, 3.91], [1.03, 1.1, 3.15], [9.43, 2.94, 5.82], [2.99, 4.14, 10.17]], "O": [[10.35, 7.93, 0.13], [0.87, 7.74, 2.79], [4.63, 6.39, 0.89], [10.21, 5.07, 2.09], [2.83, 3.54, 4.74], [2.89, 7.4, 7.41], [1.17, 5.08, 9.28], [8.65, 8.56, 8.79], [5.53, 7.67, 9.4], [7.95, 1.77, 5.05], [0.17, 8.91, 6.04], [5.92, 10.7, 2.3], [9.6, 3.65, 10.34], [9.52, 2.3, 2.42], [8.99, 6.73, 5.71], [9.24, 6.13, 9.72], [4.21, 5.48, 9.16], [3.24, 6.07, 3.27], [10.18, 4.23, 4.32], [1.18, 3.89, 6.89], [2.74, 1.82, 6.66], [7.03, 8.39, 1.25], [8.49, 10.58, 1.58], [3.23, 10.24, 7.42], [2.0, 5.25, 0.97], [7.76, 9.82, 4.71], [1.76, 2.47, 9.76], [6.97, 5.91, 7.5], [4.93, 0.11, 5.13], [3.31, 8.36, 4.83], [10.01, 1.96, 7.62], [1.25, 10.58, 1.44], [0.18, 7.49, 8.38], [6.07, 0.41, 7.99], [3.46, 0.17, 0.01], [6.48, 5.28, 10.47], [1.36, 6.34, 5.3], [2.39, 0.06, 4.45], [9.16, 4.55, 7.22], [4.05, 3.27, 0.98], [4.47, 2.19, 9.33], [0.66, 10.72, 8.41], [6.5, 8.73, 6.93], [5.58, 2.61, 6.63], [7.31, 2.71, 9.03], [6.03, 7.66, 3.78], [6.5, 10.58, 10.62], [5.07, 3.77, 3.28], [2.28, 8.57, 10.76], [4.39, 5.82, 5.85], [1.13, 3.06, 2.49], [7.49, 5.65, 2.35], [0.57, 2.04, 5.1], [3.43, 9.22, 2.13], [8.84, 10.59, 7.25], [7.47, 4.59, 5.23], [10.49, 10.37, 3.53], [6.81, 2.46, 1.09], [9.01, 7.82, 3.05], [9.38, 0.55, 9.81]], "Si": [[6.96, 10.0, 1.26], [9.89, 0.46, 8.29], [2.61, 9.86, 0.85], [5.21, 6.28, 10.2], [8.09, 5.52, 6.37], [1.8, 2.89, 5.77], [10.4, 3.63, 2.8], [9.76, 7.64, 9.45]]}}, "density": {"method": "The volume that VASP's r²SCAN+rVV10 gave after the learned potential's quench.", "known_error": "It was 4% from the measured density (root mean square) in 45 oxide glasses and dense films.", "g_per_cm3": 5.57}, "thermal_conductivity": {"method": "Calculated by the harmonic theory of Allen and Feldman, in r²SCAN+rVV10 without spin, by our plane-wave PAW DFT code. That relaxed the cell's atoms again at its volume, to 0.003 eV/Å, and found its force constants by perturbation theory, at 500 eV and Γ. They were interpolated to 4×4×4 wavevectors, with the long-ranged forces of the Born charges. A mode's diffusivity sums its couplings to the others by the heat flux, and we gave that sum's delta function a Gaussian's standard deviation of 1.1 meV, which is four spacings of the lower half of the modes. The modes have Bose–Einstein statistics, and the structure is frozen at every temperature. Anharmonicity, the long free paths of sound waves, any electrons' heat and a film's interfaces are left out.", "known_error": "It usually reads low, and it failed its check on films. For about 55 bulk oxide glasses at room temperature, it gave a median 0.8 of the measured value, and 0.65 to 1.1 for eight in ten. About a quarter of those were measured as diffusivities, which we multiplied by our own heat capacities. For 19 oxide and nitride films the median was 0.8 too, but that range was 0.5 to 1.6, and it predicted the changes between one laboratory's films no better than assuming none. In–Zn and In–Ga–Zn oxides read 0.45 to 0.75, and no oxide of Hf or Zr could be checked. Other temperatures are nearly unchecked, and the cold values can be much lower still, as Si₃N₄'s was at 100 K.", "at_300_k_w_per_m_k": 0.638, "along_x_y_and_z_at_300_k_w_per_m_k": [0.597, 0.691, 0.625], "by_temperature_w_per_m_k": {"100 K": 0.393, "150 K": 0.497, "200 K": 0.563, "250 K": 0.607, "300 K": 0.638, "400 K": 0.676, "500 K": 0.698, "600 K": 0.711}}, "dielectric_response": {"method": "Perturbation theory in r²SCAN+rVV10 by our DFT code, on a shifted 2×2×2 mesh, with the ions' part from the harmonic modes at Γ. One soft mode can dominate that part in a cell.", "known_error": "These weren't themselves checked against measurements. In 356 oxide cells both constants were a median 2% above those of a method in VASP, whose static constant erred by about 25% against measured oxides. That one was 1.6 to 1.8 times too high for five of nine films with much La or Zr, and only 0.4 to 0.6 of the four highest measured constants, those of Nb₂O₅, SrTa₂O₆, LaLuO₃ and a bismuth borate.", "electronic_dielectric_constant": 3.64, "static_dielectric_constant": 13.2, "mean_born_charges_e": {"Ge": 3.31, "In": 3.27, "O": -1.95, "Si": 3.17}}, "run_times": ["r²SCAN+rVV10 relaxation, perturbation theory with a field and Allen–Feldman sums in our DFT code (96 atoms): 574 s on 16 vCPUs (AMD EPYC)."]}